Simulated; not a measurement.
{"formula": "Ca8In3", "space_group": "P-1", "property": "surface energy and work function", "of": {"face": "(0 0 1)", "terminations": ["half a plane of Ca, with Ca at 0.27 Å beneath it as cut", "half a plane of Ca, with 3 Ca at 1.70 Å beneath it as cut"]}, "method": {"name": "r²SCAN on a slab", "program": "our DFT code", "known_error": "In our r²SCAN tests on four faces of Fe and Ni, work functions were 0.25 to 1.0 eV too low, and Fe's mean surface energy matched measurement; other magnets' are untested."}, "notes": ["The slab was started in the crystal's magnetic order, and no other was tried at the face.", "The surface stress is rough: in our test on one face of a metal, it went from 0.8 to 1.9 N/m with the mesh and the thickness.", "The cut leaves half of one plane on each side, and a face that ends in a whole plane can have very different values.", "The cut breaks 23.6 Ca–Ca (3.46 to 4.25 Å) and 11.2 Ca–In (3.22 to 3.68 Å) bonds per nm², for the two new faces together.", "The slab's two sides differ, so its energy and stress are their means, and any pair of numbers is in the order of the terminations.", "The slab is bare and stoichiometric. A learned potential (PET-OMat) chose its cut and starting positions, from which r²SCAN relaxed it, with its middle held. A reconstruction may have been missed, and no other thickness was tried."], "caution": "Some of these results are doubtful; see the notes after them.", "values": {"mean_surface_energy_J_per_m2": 0.62, "work_function_eV": [2.4, 2.57], "mean_tensile_surface_stress_averaged_over_directions_N_per_m": 0.7, "outer_atoms_move_out_from_slab_middle_A": [{"Ca": -0.34}, {"Ca": -0.56}]}, "structure": {"cell": {"a": 9.583, "b": 9.661, "c": 9.727, "alpha": 69.79, "beta": 79.03, "gamma": 60.31}, "sites": [["Ca", "2i", 0.0208, 0.0994, 0.6479], ["Ca", "2i", 0.0454, 0.6219, 0.1103], ["Ca", "2i", 0.1215, 0.652, 0.7004], ["Ca", "2i", 0.2964, 0.0018, 0.1115], ["Ca", "2i", 0.3309, 0.2023, 0.3504], ["Ca", "2i", 0.3329, 0.2083, 0.7039], ["Ca", "2i", 0.3477, 0.731, 0.893], ["Ca", "2i", 0.4004, 0.5615, 0.3287], ["In", "1a", 0, 0, 0], ["In", "1g", 0, 0.5, 0.5], ["In", "2i", 0.3365, 0.34, 0.9736], ["In", "2i", 0.336, 0.8376, 0.5]], "relaxed_in": "r²SCAN", "starting_structure": "a calculated one from the Materials Project", "slab": {"atoms": 44, "thickness_A": 18.3, "surface_cell": {"a": 9.58, "b": 9.67, "gamma": 119.8}}}, "ground_state": {"method": "r²SCAN", "program": "our DFT code", "energy_above_hull_meV_per_atom": 0, "magnetic_order": "ferromagnetic", "kind_of_order_is_decided_in_this_method": false}, "notes_on_the_results": {"notes": ["Relaxing forms new Ca–In bonds of 3.48 Å in place of severed ones.", "It moves Ca atoms by up to 1.3 Å, so the values are of a face that has rearranged, and may no longer end as it was cut.", "Another cut of this face gives 0.6 J/m², as the mean of its two sides.", "The remaining notes are on the crystal's structure and ground state.", "An estimate puts this formula's other structure higher. It rests on a stored DFT result in VASP's r²SCAN, shifted by a fit to the scale of our DFT code's r²SCAN. Only the shift depends on a structure that a learned potential relaxed.", "The magnetic order is undecided, since a rougher run with opposed spins, which are slight within the atomic spheres, ended near or below parallel spins and wasn't followed up. DFT often gives a metal weak moments that the real one lacks, so this one's may not be real."]}, "run_times": {"this_property": ["The learned potential PET-OMat, first guess at the structure, which DFT may not use (22 atoms): 7 s on 4 vCPUs (Intel Xeon).", "The learned potential PET-OMat, screening and relaxations of candidate slabs, 3 runs (at most 96 atoms): from 77 s (1 face) to 8.2 min (13 faces) on 16 vCPUs (AMD EPYC), summing to 12 min.", "Our DFT code, r²SCAN relaxation in a fixed cell, 6 runs (spin-polarised, cell with vacuum): from 5.4 min (44 atoms, 16 k-points, 5 steps) to 18 min (88 atoms, 8 k-points, 6 steps) on 16 vCPUs (AMD EPYC), summing to 64 min.", "Our DFT code, r²SCAN relaxation in a fixed cell (88 atoms, 8 k-points, spin-polarised, cell with vacuum, 7 steps): 23 min on 32 vCPUs (AMD EPYC).", "Our DFT code, r²SCAN single point, 11 runs (spin-polarised): from 5.5 min (44 atoms, 36 k-points, cell with vacuum) to 19 min (88 atoms, 18 k-points, cell with vacuum) on 16 vCPUs (AMD EPYC), summing to 1.7 h.", "Our DFT code, r²SCAN single point (88 atoms, 18 k-points, spin-polarised, cell with vacuum): 24 min on 32 vCPUs (AMD EPYC).", "Together these used 73 vCPU-hours.", "These runs were for 7 cuts of its faces together."]}}